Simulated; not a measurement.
{"formula": "Ca2LaSiN", "space_group": "P4/mmm", "property": "Bader charges", "method": {"name": "r²SCAN, with Bader's analysis of the density", "program": "our DFT code", "known_error": "In our tests on over 100 crystals, our DFT code's and VASP's mean charges of an element differed by 0.01 e in the median, and by about 0.3 e at most, in perchlorates, where our DFT code's match a calculation with all the electrons."}, "notes": ["A Bader charge is not an oxidation state: in a salt it's usually smaller, and in an alloy it also counts how the atoms share the space.", "Our own script averages the atoms' charges, and gives any maximum of the density on a bond between two like atoms of a non-metal or metalloid to those atoms.", "Electrons between the atoms, as in an electride, count as an atom's unless the density has a maximum there."], "caution": "The crystal's structure or ground state is in some doubt; see the notes after the results.", "structure": {"cell": {"a": 4.793, "c": 5.008}, "sites": [["Ca", "2e", 0, 0.5, 0.5], ["La", "1a", 0, 0, 0], ["Si", "1c", 0.5, 0.5, 0], ["N", "1b", 0, 0, 0.5]], "relaxed_in": "r²SCAN", "starting_structure": "a calculated one from the Open Quantum Materials Database"}, "values": {"mean_charges_e": {"Ca": 1.36, "La": 1.52, "Si": -2.3, "N": -1.95}, "mean_basin_volumes_Å3": {"Ca": 14.4, "La": 23.4, "Si": 45.6, "N": 17.3}}, "ground_state": {"method": "r²SCAN", "program": "our DFT code", "energy_above_hull_meV_per_atom": 0, "magnetic_order": "none"}, "notes_on_the_results": {"notes": ["The remaining notes are on the crystal's structure and ground state.", "The ground state's bands, in r²SCAN, touch or overlap only slightly, and that functional can close a real gap."]}, "run_times": {"this_property": ["Our DFT code, r²SCAN single point with Bader charges (5 atoms, 768 k-points): 10 s on 4 vCPUs (AMD EPYC)."]}}